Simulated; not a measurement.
{"formula": "CuCrTaO6", "space_group": "P4_2nm", "property": "Bader charges", "method": {"name": "r²SCAN+U (U = 3 eV on Cu and 1 eV on Cr), with Bader's analysis of the density", "program": "our DFT code", "known_error": "In our tests on over 100 crystals, our DFT code's and VASP's mean charges of an element differed by 0.01 e in the median, and by about 0.3 e at most, in perchlorates, where our DFT code's match a calculation with all the electrons."}, "notes": ["A Bader charge is not an oxidation state: in a salt it's usually smaller, and in an alloy it also counts how the atoms share the space.", "Our own script averages the atoms' charges, and gives any maximum of the density on a bond between two like atoms of a non-metal or metalloid to those atoms.", "The values leave out spin–orbit coupling.", "The remaining notes are on the crystal's structure and ground state.", "In our tests on ten oxides and oxychlorides of divalent Cu, the gap in r²SCAN with a U missed measured ones by 0.4 eV on average, and was from 1.0 too narrow to 0.4 too wide.", "r²SCAN+U can choose the wrong magnetic order, or give one to a crystal that really has none."], "values": {"mean_charges_e": {"Cu": 1.47, "Cr": 2.14, "Ta": 3.04, "O": -1.11}, "mean_basin_volumes_Å3": {"Cu": 7.9, "Cr": 6.7, "Ta": 8.9, "O": 11.6}}, "structure": {"cell": {"a": 4.55, "c": 8.963}, "sites": [["Cu", "2a", 0, 0, 0], ["Cr", "2a", 0, 0, 0.3343], ["Ta", "2a", 0, 0, 0.6633], ["O", "4c", 0.1958, 0.1958, 0.4974], ["O", "4c", 0.1946, 0.1946, 0.1747], ["O", "4c", 0.2098, 0.2098, 0.8293]], "relaxed_in": "r²SCAN+U (U = 3 eV on Cu and 1 eV on Cr)", "starting_structure": "a calculated one from the Alexandria database"}, "ground_state": {"method": "r²SCAN+U", "program": "our DFT code", "energy_above_hull_meV_per_atom": 116, "magnetic_order": "ferrimagnetic"}, "run_times": {"this_property": ["Our DFT code, r²SCAN+U single point with Bader charges (18 atoms, 192 k-points, spin-polarised): 87 s on 4 vCPUs (AMD EPYC)."]}}